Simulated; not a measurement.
{"formula": "TaRhAu2", "space_group": "Pmma", "property": "orbital make-up of the electronic states", "method": {"name": "r²SCAN, with Löwdin's projections of the states", "program": "our DFT code", "known_error": "In our tests on 61 crystals, our DFT code and VASP agreed within 0.05 eV on a centre and 1 point on a share nine times in ten, but another choice of orbitals often changes a share by 10 to 60% of itself, and typically moves a centre by 0.1 eV, or by 0.3 for an early metal's d and 0.7 for a metal's p."}, "notes": ["Our DFT code projects the states on free atoms' orbitals, made orthogonal by Löwdin's method, and our own script averages over energy, so counts and shares are approximate.", "A shell's centre is the mean energy of the middle 80% of its filled states, over all its element's atoms, and its marks are the means around their 10% and 90% points. Its count includes its share of the bonds, so a formally empty shell has one too.", "Energies are from the Fermi level, and states are counted down to −12 eV, or −17 for Ta 5d. A shell may have gaps between its marks, so its centre is a mean and needn't be a level. Weight in a distant band can pull a mark far out, and the centre too.", "Densities of states are of both spins, and are converged to about 5%, except beside narrow peaks and in dips. Those at the Fermi level are averaged over about 0.1 eV, so beside a steep edge they take in its tail.", "The rest of the states lies in shells that aren't named, such as most elements' outer s, or in no orbital, as between the atoms. Most metals' empty p shells aren't projected on, so their neighbours' counts and shares take in part of that weight.", "These states are calculated without spin–orbit coupling, which would split Au 5d and Ta 5d."], "structure": {"cell": {"a": 4.438, "b": 3.318, "c": 9.109}, "sites": [["Ta", "2e", 0.25, 0, 0.1349], ["Rh", "2f", 0.25, 0.5, 0.9131], ["Au", "2e", 0.25, 0, 0.6617], ["Au", "2f", 0.25, 0.5, 0.3905]], "relaxed_in": "r²SCAN", "starting_structure": "a calculated one from the Alexandria database"}, "values": {"filled_shells": {"Ta 5d": {"electrons_per_atom": 3.8, "centre_eV": -3.21, "lower_mark_eV": -6.0, "upper_mark_eV": -0.6}, "Rh 4d": {"electrons_per_atom": 8.2, "centre_eV": -3.17, "lower_mark_eV": -5.3, "upper_mark_eV": -1.1}, "Au 5d": {"electrons_per_atom": 9.7, "centre_eV": -4.82, "lower_mark_eV": -6.7, "upper_mark_eV": -2.7}}, "states_at_the_fermi_level_per_eV_per_atom": 0.29, "mean_states_per_eV_per_atom_in_ranges_from_the_fermi_level": {"−1.5 to 0 eV": 0.58, "−0.3 to 0 eV": 0.35, "0 to 0.3 eV": 0.25, "0 to 1.5 eV": 0.65}, "shares_at_the_fermi_level_percent": {"Ta 5d": 38, "Rh 4d": 20, "Au 5d": 10, "the rest": 32}, "states_at_the_fermi_level_per_eV_per_atom_of_its_element": {"Ta 5d": 0.45, "Rh 4d": 0.23, "Au 5d": 0.059}}, "ground_state": {"method": "r²SCAN", "program": "our DFT code", "energy_above_hull_meV_per_atom": 45, "magnetic_order": "none"}, "notes_on_the_results": {"notes": ["Within 1.5 eV of the Fermi level the density of states, per eV and atom and averaged over about 0.1 eV, is highest (0.88) at +0.95 eV. Within 1.5 eV of the Fermi level it is lowest (0.23) at +0.10 eV."]}, "run_times": {"this_property": ["Our DFT code, r²SCAN single point with density of states (8 atoms, 352 k-points, 2,400-point k-mesh for the density of states): 27 s on 16 vCPUs (AMD EPYC)."]}}